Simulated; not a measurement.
{"formula": "C6H17NO2P2", "space_group": "P-1", "property": "refractive index and optical absorption", "method": {"name": "r²SCAN+rVV10 by independent particles, moved to HSE06's gap, without excitons, local fields, phonons or spin–orbit coupling", "program": "dft", "known_error": "In our tests on three crystals of molecules or rare-gas atoms the refractive index was 6 to 9% too high, partly because their relaxed cells are denser than the measured ones."}, "notes": ["The onsets rest on HSE06's gap, which is too narrow in such crystals, and leave out excitons, which lower a real edge and so take back much of that error, or reverse it. In our two tests, that gap lay 0.3 and 0.4 eV above the measured edge of absorption.", "The remaining notes are on the crystal's structure and ground state.", "In a crystal of molecules, the gap in r²SCAN+rVV10 was typically 35 to 45% narrower than by G₀W₀ in our tests."], "structure": {"cell": {"a": 5.252, "b": 8.87, "c": 10.205, "alpha": 76.9, "beta": 89.85, "gamma": 87.19}, "sites": [["C", "2i", 0.1942, 0.4554, 0.1373], ["C", "2i", 0.2082, 0.2512, 0.3977], ["C", "2i", 0.2072, 0.5813, 0.3722], ["C", "2i", 0.2245, 0.1892, 0.8601], ["C", "2i", 0.2299, 0.0738, 0.6169], ["C", "2i", 0.2292, 0.8644, 0.8717], ["H", "2i", 0.0014, 0.2722, 0.4025], ["H", "2i", -0.0007, 0.5829, 0.3695], ["H", "2i", 0.013, 0.5403, 0.853], ["H", "2i", 0.0175, 0.1879, 0.8526], ["H", "2i", 0.0222, 0.0835, 0.6276], ["H", "2i", 0.0219, 0.881, 0.8627], ["H", "2i", 0.244, 0.1587, 0.3426], ["H", "2i", 0.2549, 0.3602, 0.0911], ["H", "2i", 0.2539, 0.5638, 0.0735], ["H", "2i", 0.2742, 0.9691, 0.5776], ["H", "2i", 0.2725, 0.5627, 0.4765], ["H", "2i", 0.2717, 0.6921, 0.3148], ["H", "2i", 0.2802, 0.1622, 0.9661], ["H", "2i", 0.2885, 0.3029, 0.8093], ["H", "2i", 0.2837, 0.8409, 0.9778], ["H", "2i", 0.2937, 0.7685, 0.8269], ["H", "2i", 0.4882, 0.7908, 0.4729], ["P", "2i", 0.3382, 0.428, 0.3011], ["P", "2i", 0.3653, 0.0407, 0.7855], ["O", "2i", 0.3483, 0.963, 0.2137], ["O", "2i", 0.3753, 0.5834, 0.7002], ["N", "2i", 0.3187, 0.2158, 0.5328]], "relaxed_in": "r²SCAN+rVV10", "starting_structure": "a calculated one from the Materials Project"}, "values": {"refractive_index_at_long_wavelengths": 1.63, "electronic_permittivity": 2.64, "refractive_index_at_589_nm": 1.64, "birefringence_at_long_wavelengths": 0.009, "birefringence_at_589_nm": 0.008, "abbe_number": 62, "onset_of_direct_absorption_at_1_per_μm_eV": 6.39, "onset_above_band_gap_eV": 0.21, "onset_of_direct_absorption_at_10_per_μm_eV": 7.86, "direct_absorption_at_589_nm_per_μm": 0, "efficiency_of_an_ideal_solar_cell_0.5_μm_thick_by_direct_absorption_percent": 0.0}, "ground_state": {"method": "r²SCAN+rVV10", "program": "dft", "energy_above_hull_meV_per_atom": 69, "magnetic_order": "none"}, "notes_on_the_results": {"notes": ["Every transition is moved up by 1.13 eV, which makes the least direct gap 6.19 eV, as in HSE06. That is also its band gap.", "The transition across r²SCAN+rVV10's least direct gap, at Γ, is forbidden or nearly so: its Kane energy 2|p|²/m is under 0.01 eV. The first transition at that point whose mean Kane energy is 1 eV or more lies 0.96 eV higher.", "Some polarisation reaches 1 per μm at 6.35 eV, and at 7.10 eV all of them do, a spread of 0.75 eV. The first polarisation lies at 22° from b and the last at 29° from c, 83° apart."]}, "run_times": {"this_property": ["HSE06 single point with band energies (56 atoms, 12 k-points, bands at 4 k-points): 20 s on 16 vCPUs (Intel Xeon).", "r²SCAN+rVV10 single point with independent-particle optics (56 atoms, 48 k-points, 12-point k-mesh for the optics, 190 bands, k·p interpolation between the k-points): 28 s on 16 vCPUs (AMD EPYC).", "r²SCAN+rVV10 single point with independent-particle optics (56 atoms, 48 k-points, 1 k-point for the optics, 86 empty bands): 30 s on 16 vCPUs (AMD EPYC).", "Together these used 21 vCPU-minutes."]}}